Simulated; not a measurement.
{"formula": "Ba3As14", "space_group": "P2_1/c", "property": "self-trapping of a carrier as a small polaron", "of": {"carrier": "hole"}, "method": {"name": "r²SCAN+rVV10 supercell at one k-point, searched from several distortions in PBEsol, with the carrier's self-interaction avoided by taking its energy from an orbital of the distorted, neutral cell and its forces from a run with a twentieth of it", "program": "VASP 6.6.1, with our DFT code for the permittivities", "known_error": "In 34 cases in oxides and halides, of which only three were free holes, it agreed with measurement on whether a carrier traps itself."}, "notes": ["Only a few of the crystal's bonds and sites were distorted, so a trap elsewhere isn't ruled out.", "The remaining notes are on the crystal's structure and ground state.", "The gap in r²SCAN+rVV10 is typically 20 to 30% too narrow, by our tests."], "structure": {"cell": {"a": 6.866, "b": 13.671, "c": 12.18, "beta": 124.09}, "sites": [["Ba", "2a", 0, 0, 0], ["Ba", "4e", 0.1816, 0.1565, 0.3742], ["As", "4e", 0.0409, 0.1437, 0.639], ["As", "4e", 0.2587, 0.2213, 0.1322], ["As", "4e", 0.2932, 0.5031, 0.1855], ["As", "4e", 0.3155, 0.079, 0.8724], ["As", "4e", 0.3438, 0.7183, 0.7202], ["As", "4e", 0.3539, 0.686, 0.5265], ["As", "4e", 0.3899, 0.5595, 0.8238]], "relaxed_in": "r²SCAN+rVV10", "starting_structure": "a measured one from the Crystallography Open Database"}, "values": {"trapping_energy_eV": 0.0}, "ground_state": {"method": "r²SCAN+rVV10", "program": "our DFT code", "energy_above_hull_meV_per_atom": 0, "magnetic_order": "none"}, "notes_on_the_results": {"notes": ["The supercell has 68 atoms, and its images lie 12.2 Å apart. In that cell, at one mean-value k-point, away from Γ, VASP relaxed seven starting distortions with PBEsol, in which none bound the hole, and then the likeliest of them with r²SCAN+rVV10. In r²SCAN+rVV10, at that k-point, the undistorted cell's highest filled orbital is 92% on As and 8% on Ba, counting only what lies within spheres about the atoms.", "No self-trapped hole was found. From the likeliest starting structure it spread too far to count as localised in both functionals, even when the forces that it exerts on the atoms were artificially increased. So the trapping energy is given as 0. A large polaron, wider than the cell, isn't ruled out.", "A starting distortion around a single atom was calculated for As, and for no other element. A lower state may have been missed, since the starting structures covered three of the seven sites of As."]}, "run_times": {"this_property": ["Our DFT code, r²SCAN single point (34 atoms, 12 k-points): 34 s on 4 vCPUs (AMD EPYC).", "Our DFT code, r²SCAN single point (34 atoms, 54 k-points): 30 s on 16 vCPUs (AMD EPYC).", "Our DFT code, r²SCAN single point with band energies, 3 runs (34 atoms, 12 k-points): from 56 s (bands at 49 k-points) to 66 s (bands at 55 k-points) on 16 vCPUs (AMD EPYC), summing to 3.1 min.", "Our DFT code, r²SCAN DFPT Γ-point phonons, permittivity and Born charges with their ground state (34 atoms, 36 k-points, 60-point k-mesh for the density and further k-points of its own for the field's response): 13 min on 16 vCPUs (AMD EPYC)."]}}